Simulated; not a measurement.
{"formula": "Fe2Co4Ge2C", "space_group": "I4/mmm", "property": "plasma frequency and Fermi velocity", "method": {"name": "r²SCAN", "program": "The DFT code and BoltzTraP2 26.3.1", "known_error": "In our tests on 28 metals, its plasma frequencies missed the measured ones by 13% in the median and were mostly too high, most of all in the magnets Fe and FeSn, at 1.7 and 2.6 times the measured."}, "notes": ["BoltzTraP2 interpolated the bands from 675 irreducible k-points. The sums over the Fermi surface are at 300 K, without spin–orbit coupling. The plasma frequency is Drude's, unscreened. All electrons are taken to have one mean free path λ, which isn't calculated. Correlations that make electrons heavier are left out.", "These are the figures of the magnetic order that is given, and can change much with that order.", "The remaining notes are on the crystal's structure and ground state.", "r²SCAN puts the magnetic metals Cr, Fe and Co too low in energy beside many of their compounds, so one that has been made can seem unstable, most of all where that element is among its competing phases.", "r²SCAN can give a metal moments that are too large, or that the real one lacks, and can choose the wrong order."], "structure": {"cell": {"a": 5.371, "c": 6.894}, "sites": [["Fe", "4e", 0, 0, 0.2822], ["Co", "8h", 0.2483, 0.2483, 0], ["Ge", "4d", 0, 0.5, 0.25], ["C", "2a", 0, 0, 0]], "relaxed_in": "r²SCAN", "starting_structure": "a calculated one from the Alexandria database"}, "values": {"plasma_frequency_eV": 1.51, "rms_fermi_velocity_1e5_m_per_s": 2.07, "resistivity_times_mean_free_path_1e-16_ohm_m2": 47.7, "lowest_plasma_frequency_eV": 1.24, "highest_plasma_frequency_eV": 1.62, "resistivity_times_mean_free_path_along_best_axis_1e-16_ohm_m2": 41.8, "resistivity_times_mean_free_path_along_worst_axis_1e-16_ohm_m2": 66.4}, "ground_state": {"method": "r²SCAN", "program": "dft", "energy_above_hull_meV_per_atom": 216, "magnetic_order": "antiferromagnetic"}, "notes_on_the_results": {"notes": ["The plasma frequency is 1.62 eV in the ab plane and 1.24 along c, with a root mean square of 1.51. On their own k-mesh, these sums have 0.22 states per eV and atom at the Fermi level.", "The resistivity times λ is 41.8 × 10⁻¹⁶ Ω m² in the ab plane and 66.4 along c, with a harmonic mean of 47.7."]}, "run_times": {"this_property": ["r²SCAN single point with band energies, 8 runs (18 atoms, 567 k-points, spin-polarised): from 24 s (bands at 48 k-points) to 75 s (bands at 320 k-points) on 16 vCPUs (AMD EPYC), summing to 7.8 min.", "BoltzTraP2, band interpolation and Boltzmann transport, 4 runs (18 atoms, 16 bands): from 3 s (112 irreducible k-points) to 6 s (675 irreducible k-points) on 4 vCPUs (Intel Xeon), summing to 18 s.", "Together these used 2.1 vCPU-hours."]}}